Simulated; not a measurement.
{"formula": "Cu2ScO4", "space_group": "C2/c", "property": "phonon spectrum", "method": {"name": "harmonic phonons by finite displacements in r²SCAN", "program": "The DFT code for the forces and phonopy 4.13 for the interpolation, with our own scripts for the force constants and sums", "known_error": "In our tests of r²SCAN on magnetic insulators, mostly with a U, the highest optical frequency at Γ, without any longitudinal shift, was typically 1% from the measured one and at worst 35% (17 crystals), and the entropy, which lacks the spins' part, up to 22% too low (4)."}, "notes": ["The force constants are from frozen waves at 6 distinct wavevectors, on a superlattice that is at least 10 Å across.", "The LO–TO splitting is from Born charges and ε∞ found by perturbation theory with PBEsol+U, on the crystal as relaxed in PBEsol+U, with a U of 7 eV on Cu, so the longitudinal modes and the highest frequency are less sure than the rest.", "The optical frequencies at Γ are without the shift of the longitudinal modes.", "The sums over the modes are given whether or not the crystal survives to each temperature, and leave out anharmonicity, thermal expansion and the spins' part.", "An instability between the calculated wavevectors could be missed, as could a weak one to a uniform strain.", "The Debye temperature is that of a Debye spectrum with the same mean frequency, and can lie far from the usual one, which rests on the sound waves.", "The dispersion's lines are in the reciprocal axes of the conventional cell, and run from Γ up to the wave that doubles the primitive cell. A point with * is interpolated, which is least sure for the lowest branches, and can make a real mode imaginary. At ζ = 0 the longitudinal modes have their shift for that direction.", "Wavevectors q are in the reciprocal axes of the conventional cell. After ≡ comes the shortest equivalent one.", "The remaining notes are on the crystal's structure and ground state.", "r²SCAN can choose the wrong magnetic order, or give one to a crystal that really has none."], "caution": "The crystal's structure or ground state is in some doubt; see the notes after the results.", "structure": {"cell": {"a": 7.529, "b": 9.366, "c": 5.391, "beta": 133.38}, "sites": [["Cu", "4a", 0, 0, 0], ["Cu", "4c", 0.25, 0.25, 0], ["Sc", "4e", 0, 0.3735, 0.25], ["O", "8f", 0.1613, 0.1799, 0.2172], ["O", "8f", 0.1965, 0.4262, 0.0949]], "relaxed_in": "r²SCAN", "starting_structure": "a calculated one from the Materials Project"}, "values": {"has_imaginary_modes": false, "highest_frequency_cm-1": 681, "optical_frequencies_at_gamma_cm-1": [157, 173, 185, 185, 189, 208, 216, 222, 227, 244, 250, 264, 270, 297, 298, 302, 331, 340, 349, 365, 385, 420, 432, 459, 464, 480, 502, 510, 516, 527, 529, 549, 551, 563, 604, 623, 632, 639, 680], "highest_longitudinal_frequency_at_gamma_cm-1": 681, "frequencies_at_zone_boundary_cm-1": {"q = (1, 0, 0) ≡ (0, 1, 0)": [98, 108, 124, 130, 168, 177, 180, 186, 196, 206, 210, 218, 223, 231, 250, 263, 290, 296, 333, 352, 355, 386, 395, 398, 398, 407, 424, 449, 475, 477, 488, 522, 522, 532, 575, 591, 603, 611, 621, 621, 658, 671], "q = (1/2, 1/2, 1/2)": [108, 117, 134, 135, 161, 165, 184, 185, 198, 211, 222, 226, 234, 237, 250, 268, 276, 299, 320, 336, 350, 371, 388, 390, 408, 424, 438, 453, 464, 475, 496, 508, 538, 546, 572, 576, 604, 615, 625, 628, 644, 681], "q = (1/2, 1/2, 0)": [108, 115, 133, 146, 155, 166, 176, 189, 201, 203, 207, 217, 229, 249, 250, 269, 288, 308, 328, 341, 349, 362, 380, 392, 407, 421, 441, 448, 480, 493, 506, 516, 537, 552, 559, 579, 581, 605, 628, 646, 649, 655], "q = (0, 0, 1/2)": [131, 131, 142, 142, 167, 167, 179, 179, 193, 193, 207, 207, 237, 237, 272, 272, 287, 287, 335, 335, 351, 351, 389, 389, 414, 414, 427, 427, 465, 465, 523, 523, 552, 552, 571, 571, 597, 597, 631, 631, 657, 657], "q = (1, 0, 1/2)": [135, 135, 148, 148, 171, 171, 186, 186, 191, 191, 203, 203, 246, 246, 273, 273, 282, 282, 338, 338, 358, 358, 392, 392, 395, 395, 429, 429, 473, 473, 520, 520, 535, 535, 565, 565, 603, 603, 647, 647, 659, 659]}, "dispersion_cm-1": {"(ζ, 0, 0)": {"ζ = 0": [0, 0, 0, 158, 173, 185, 188, 189, 209, 216, 226, 227, 244, 250, 264, 277, 297, 302, 307, 331, 340, 349, 378, 405, 420, 432, 459, 464, 502, 509, 516, 527, 529, 540, 549, 551, 563, 605, 623, 632, 644, 680], "ζ = 1/2*": [95, 96, 140, 150, 161, 173, 176, 180, 183, 199, 214, 233, 247, 247, 254, 270, 283, 286, 327, 341, 359, 367, 376, 390, 401, 421, 447, 457, 483, 488, 502, 518, 536, 554, 570, 570, 578, 612, 621, 626, 656, 667], "ζ = 1": [98, 108, 124, 130, 168, 177, 180, 186, 196, 206, 210, 218, 223, 231, 250, 263, 290, 296, 333, 352, 355, 386, 395, 398, 398, 407, 424, 449, 475, 477, 488, 522, 522, 532, 575, 591, 603, 611, 621, 621, 658, 671]}, "(0, ζ, 0)": {"ζ = 0": [0, 0, 0, 157, 177, 185, 185, 191, 207, 217, 222, 244, 250, 251, 264, 270, 297, 298, 314, 331, 340, 349, 365, 385, 420, 444, 463, 464, 480, 502, 510, 527, 527, 537, 549, 551, 563, 604, 623, 639, 648, 681], "ζ = 1/2*": [55, 62, 136, 150, 173, 174, 186, 189, 191, 199, 212, 231, 237, 237, 244, 283, 294, 298, 326, 332, 346, 369, 375, 400, 414, 425, 426, 465, 489, 492, 500, 511, 519, 540, 564, 569, 576, 616, 634, 636, 647, 670], "ζ = 1": [98, 108, 124, 130, 168, 177, 180, 186, 196, 206, 210, 218, 223, 231, 250, 263, 290, 296, 333, 352, 355, 386, 395, 398, 398, 407, 424, 449, 475, 477, 488, 522, 522, 532, 575, 591, 603, 611, 621, 621, 658, 671]}, "(0, 0, ζ)": {"ζ = 0": [0, 0, 0, 157, 173, 185, 188, 189, 208, 216, 223, 227, 244, 250, 264, 276, 297, 302, 304, 331, 340, 349, 385, 408, 420, 432, 459, 464, 496, 502, 516, 523, 527, 529, 549, 551, 563, 623, 630, 632, 643, 680], "ζ = 1/4*": [69, 79, 132, 158, 163, 170, 177, 187, 202, 205, 211, 213, 235, 252, 256, 274, 295, 295, 320, 339, 350, 350, 388, 397, 410, 430, 434, 466, 475, 483, 499, 523, 539, 552, 559, 570, 573, 617, 628, 628, 651, 672], "ζ = 1/2": [131, 131, 142, 142, 167, 167, 179, 179, 193, 193, 207, 207, 237, 237, 272, 272, 287, 287, 335, 335, 351, 351, 389, 389, 414, 414, 427, 427, 465, 465, 523, 523, 552, 552, 571, 571, 597, 597, 631, 631, 657, 657]}}, "density_of_states": {"bin_width_cm-1": 40, "percent_of_modes": [0, 1, 3, 7, 12, 9, 7, 5, 7, 7, 7, 6, 6, 6, 6, 7, 5, 0]}, "mean_frequency_cm-1": 368, "mean_frequency_by_element_cm-1": {"Cu": 257, "Sc": 242, "O": 455}, "debye_temperature_of_the_mean_frequency_K": 706, "widest_gap_cm-1": 0, "zero_point_energy_meV_per_atom": 68.4, "vibrational_free_energy_meV_per_atom": {"50 K": 68, "100 K": 67, "200 K": 60, "298 K": 46, "600 K": -33, "1000 K": -194}, "vibrational_entropy_J_per_K_mol_atoms": {"50 K": 0.6, "100 K": 3.3, "200 K": 10.5, "298 K": 17.3, "600 K": 32.2, "1000 K": 44.3}, "isochoric_heat_capacity_J_per_K_mol_atoms": {"50 K": 1.7, "100 K": 6.6, "200 K": 14.6, "298 K": 18.9, "600 K": 23.1, "1000 K": 24.3}, "isochoric_specific_heat_at_298_K_J_per_g_K": 0.561, "mean_on_site_force_constant_N_per_m": {"Cu": 333, "Sc": 170, "O": 214}, "rms_displacement_along_one_axis_at_298_K_Å": {"Cu": 0.064, "Sc": 0.067, "O": 0.073}, "rms_displacement_along_one_axis_at_0_K_Å": {"Cu": 0.037, "Sc": 0.042, "O": 0.053}, "rms_displacement_by_axis_at_298_K_Å": {"Cu": {"a": 0.067, "b": 0.059, "c": 0.067}, "Sc": {"a": 0.066, "b": 0.068, "c": 0.066}, "O": {"a": 0.075, "b": 0.067, "c": 0.074}}}, "ground_state": {"method": "r²SCAN", "program": "dft", "energy_above_hull_meV_per_atom": 4, "magnetic_order": "antiferromagnetic"}, "notes_on_the_results": {"notes": ["The zone's boundary is listed only where a wave doubles the cell. The softest mode there has 48% of its kinetic energy on Cu, 34% on O and 18% on Sc.", "The spectrum has no gap wider than 6 cm⁻¹.", "The forces are those of its calculated antiferromagnetic order at 0 K.", "The remaining notes are on the crystal's structure and ground state.", "Without a U, the gap in r²SCAN of a compound with moments on an open d shell can be several times too narrow."]}, "run_times": {"this_property": ["r²SCAN single point, 110 runs (spin-polarised): from 63 s (28 atoms, 240 k-points) to 14 min (56 atoms, 120 k-points) on 16 vCPUs, summing to 8.0 h.", "PBEsol+U single point, 2 runs (28 atoms, 36 k-points, spin-polarised): 31 to 35 s each on 4 vCPUs (AMD EPYC).", "PBEsol+U single point, 2 runs (28 atoms, spin-polarised): 28 s (150 k-points) and 42 s (144 k-points) on 16 vCPUs (AMD EPYC).", "PBEsol+U search for the lowest filling of the orbitals (28 atoms, 8 k-points, spin-polarised, light settings): 26 s on 4 vCPUs (AMD EPYC).", "PBEsol+U relaxation (28 atoms, 64 k-points, spin-polarised, 10 steps): 37 s on 16 vCPUs (AMD EPYC).", "PBEsol+U single point with band energies, 3 runs (28 atoms, 150 k-points, spin-polarised): from 28 s (bands at 15 k-points) to 52 s (bands at 159 k-points) on 16 vCPUs (AMD EPYC), summing to 1.8 min.", "PBEsol+U DFPT permittivity and Born charges with their ground state (28 atoms, 150 k-points, 600-point k-mesh for the field's response in a reduced basis, spin-polarised): 18 min on 32 vCPUs (AMD EPYC).", "phonopy, phonon spectrum and thermal properties from given force constants (14 atoms): 6 s on 4 vCPUs (AMD EPYC).", "phonopy, phonon density of states from given force constants (14 atoms): 4 s on 4 vCPUs (AMD EPYC).", "phonopy, phonon dispersion from given force constants (14 atoms): 2 s on 4 vCPUs (AMD EPYC).", "Together these used 138 vCPU-hours."]}}